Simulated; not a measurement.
{"formula": "SrFe(PO4)2", "space_group": "P-1", "property": "altermagnetism and spin splitting", "method": {"name": "r²SCAN+U (U = 2.5 eV on Fe)", "program": "dft", "known_error": "Its classing of a given order agreed with a second analysis for all 137 antiferromagnets in our tests, so it is as sure as the calculated order and structure."}, "notes": ["In the calculated order, spins are opposed in all of the Fe–Fe pairs at 3.29 Å and in none at 4.40 Å. The real crystal's pattern can be another.", "The remaining notes are on the crystal's structure and ground state.", "In our tests on oxides, the gap in r²SCAN with a U missed measured ones by 0.5 eV on average, and was about as often too wide as too narrow.", "r²SCAN+U can choose the wrong magnetic order, or give one to a crystal that really has none."], "structure": {"cell": {"a": 5.347, "b": 7.047, "c": 9.115, "alpha": 109.28, "beta": 99.78, "gamma": 97.86}, "sites": [["Sr", "2i", 0.2425, 0.1932, 0.4335], ["Fe", "2i", 0.1608, 0.8387, 0.0499], ["P", "2i", 0.1079, 0.5696, 0.2631], ["P", "2i", 0.3502, 0.0345, 0.8026], ["O", "2i", 0.0684, 0.4003, 0.1021], ["O", "2i", 0.1014, 0.4715, 0.6468], ["O", "2i", 0.1158, 0.9659, 0.8711], ["O", "2i", 0.1222, 0.7799, 0.2475], ["O", "2i", 0.2468, 0.0052, 0.6289], ["O", "2i", 0.3429, 0.559, 0.3811], ["O", "2i", 0.4395, 0.0963, 0.1876], ["O", "2i", 0.4974, 0.7506, 0.0832]], "relaxed_in": "r²SCAN+U (U = 2.5 eV on Fe)", "starting_structure": "a calculated one from the Alexandria database"}, "values": {"is_altermagnet": false, "largest_spin_moment_within_a_sphere_μB": 3.9}, "ground_state": {"method": "r²SCAN+U", "program": "dft", "energy_above_hull_meV_per_atom": 136, "magnetic_order": "antiferromagnetic"}, "notes_on_the_results": {"notes": ["It isn't an altermagnet, since a translation takes one spin's atoms to the other's, which makes the two spins' bands the same at every k-point. None of the orders that were searched is one."]}}